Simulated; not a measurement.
{"series": "Guests put into the same voids of amorphous Ta₃₆Si₁₄N₅₀, in which only the guest changes", "guest": "Zn", "host": "amorphous Ta₃₆Si₁₄N₅₀", "what": "One extra Zn atom, put in turn into each cell's roomiest void and the roomiest that lies 4.5 Å or more from that, and the lowest way that was found out of the place in which it comes to rest. That can be the site of a host atom, which it has pushed away. These are single hops, often uphill or with neighbours moving too, and not a path across the film.", "method": "Plane-wave PAW DFT in our DFT code, in neutral cells at the host's own lattice, with a Gaussian smearing of 0.1 eV and no vibrational terms. r²SCAN relaxed the atoms to about 0.025 eV/Å, and ran climbing-image elastic bands to 0.06, at the one k-point (¼, ¼, ¼) and without the program's default test that a top has only one unstable direction. Its energies are single points with a search for lower electronic states, on a shifted 2×2×2 mesh, with a smooth cutoff centred on 510 eV, and are extrapolated to no smearing. PBEsol and RPBE have the same structures, scaled to the host's volume in that functional, with no relaxation or search of their own, so a very low barrier can come out negative. They start from r²SCAN's state, or for a foreign guest from V to Ni afresh, with a moment on it.", "search": "The learned potential PET-MAD-S 1.6 let the guest fall, up to six times, to any lower state that it found within 2 Å or behind a barrier under 0.3 eV. It then pulled it in up to 16 directions until it rested in a well 2 Å or more away, and relaxed up to six of those paths. r²SCAN ran up to four of the lowest. From r²SCAN's start, another learned potential then made bands to up to 32 points around the guest, and r²SCAN ran up to three of the lowest. Where r²SCAN met a lower start, both searches proposed again from there, for up to six rounds in all. r²SCAN's lowest band from the last start that moves the guest 1.8 Å or more is given, with any that ends in a well preferred. In 2 of the voids a like guest's result pointed to a much lower path or site, so its path, or its whole structure with this guest in its place, was tried too, with more rounds from any lower start. ", "definitions": "The solution energy is the cell's with the guest, less the host's and that of an atom of the guest's element. Where the host relaxed to a lower state once the guest was taken out, that state is the reference (host_settled_by_eV). The barrier is the path's top over its start, and the top over the element is the sum of those two. Any settling of the glass along the path counts in its top and end. Where the guest's resting place includes the chief moves of a still lower state, which the same cell reached once a guest was taken out in another run, that one is the reference (host_settled_in_another_run_by_eV). An element's reference is its crystal, relaxed in each functional: hexagonal close-packed Zn. A rate is (kT/h) exp(−barrier/kT), with that prefactor assumed, for a guest that is already at the start. It ignores the hop back, and so is no rate of diffusion. Neighbours lie within 0.45 Å of the sum of the two covalent radii. Charges and volumes are Bader's, and are null where the program warned of unstable basins at or beside the guest, and for Be, whose charges proved erratic. Moments are Hirshfeld's, and in a host that is otherwise no magnet a small one on the cell alone may be an artefact. atoms_near lists those within 3.6 Å of the guest, by their x, y and z from it in Å. band is at the one k-point, and gives each image's distance of the guest from its start in Å, and its energy in eV. Of the other bands, an unfinished one was usually stopped as too high, so its top is no saddle, and one to no well ends under 0.05 eV below its top. band's_warnings are the program's own codes. estimated_change_at_a_relaxed_volume_eV comes from the pressures and the bulk modulus, and isn't included in any value.", "lab_check": "This missed its check. It rests on three loose measurements of Cu's activation energy, with a mark of 25% on average. The last probably includes the energy of solution, and our mean top over the element is 58% under it. We found no value that we could use for amorphous Ta–N, Ta–Si–N, Ti–Si–N, W–N or a carbide. In 32 scored cases in metallic glasses the same barrier was on average 53% off, and too low in all. So these single hops' barriers and rates shouldn't be taken for those of long-range diffusion. No solution energy was checked.", "known_errors": "Sites differ, so in nitrides and carbides a case's mean solution energy has a standard error of about 0.24 eV (34% of its typical size), and its mean barrier one of 0.23 eV (18%). In other hosts those are 0.16 eV (26%) and 0.18 eV (16%). A missed path leaves a barrier too high, and a missed site leaves a solution energy too high and usually its barrier too low. A settling of the glass that no run exposed counts as binding, and leaves a solution energy too low. The later rounds of the search lowered the first round's top by over 0.1 eV in 161 of 791 voids. In 5% of hops the motion across the top is chiefly the host's, so the barrier of the guest's own step may differ. In 15 cases, a search twice as hard from another seed moved 90 solution energies by a mean of 0.24 eV (31% of their mean size): 22 down and 14 up by over 0.1 eV, and at worst by 2.0. It moved 88 barriers by a mean of 0.29 eV (22% of their mean size): 22 down and 24 up by over 0.1 eV, and at worst by 2.5. It moved those 15 cases' mean barriers by a mean of 0.16 eV (12% of their mean size). Going from the one k-point to the mesh moved 1309 barriers of voids and vacancies by a mean of 0.05 eV (5% of their mean size), and a 3×3×3 mesh then moved 16 voids' barriers by a mean of 0.02 eV (1% of their mean size). VASP's r²SCAN, on the same structures, differed from 23 barriers by a mean of 0.005 eV (0.5% of their mean size). The test of a top's order left 13 voids' barriers unchanged, 12 of them in metallic glasses. Three more, in trial cells of nitrides, gave no comparison, as the repeat found a lower start. No larger cell was tried.", "the_host": {"cells": "3 periodic cells with no surface, chosen from four or five for a low energy and no strong Bragg peak, though so small a cell can be partly ordered or demixed. Learned potentials quenched them from the melt (NEP89, under 1 GPa, at about 500 K/ps; PET-MAD-S 1.6 at about 200 K/ps), with springs to keep hot anions from pairing. The learned PET-MAD-S 1.6 annealed each briefly and kept whichever of 320 or more local disturbances, swaps of unlike atoms among them, lowered it, and r²SCAN relaxed it to about zero stress. Such a glass can still settle further, and a deposited film can be more porous, less pure or crystalline.", "atoms_in_a_cell": {"N": 56, "Si": 16, "Ta": 40}, "in_r²SCAN_without_spin": {"density_g_cm3": 10.23, "one_cell's_rough_bulk_modulus_GPa": 190, "states_at_the_Fermi_level_per_eV_and_atom": 0.2}}, "over_the_voids": {"solution_energy_eV": {"count": 6, "mean": {"r²SCAN": 0.83, "PBEsol": 0.63}, "r²SCAN's_range": [0.27, 1.48], "r²SCAN's_standard_error": 0.17, "methods'_agreement_beyond_0.05_eV": {"on_each_member's_sign": {"agree": 6, "disagree": 0}, "on_each_pair's_order": {"agree": 14, "disagree": 1}}}, "barrier_eV": {"count": 6, "mean": {"r²SCAN": 1.26, "PBEsol": 1.14, "RPBE": 1.09}, "r²SCAN's_range": [1.88], "r²SCAN's_standard_error": 0.21, "methods'_agreement_beyond_0.05_eV": {"on_each_member's_sign": {"agree": 6, "disagree": 0}, "on_each_pair's_order": {"agree": 13, "disagree": 1, "too_close_to_tell": 1}}}, "top_over_the_element_eV": {"count": 6, "mean": {"r²SCAN": 2.09, "PBEsol": 1.77, "RPBE": 2.11}, "r²SCAN's_range": [1.41, 3.06], "r²SCAN's_standard_error": 0.26, "methods'_agreement_beyond_0.05_eV": {"on_each_member's_sign": {"agree": 6, "disagree": 0}, "on_each_pair's_order": {"agree": 14, "disagree": 0, "too_close_to_tell": 1}}}}, "voids": [{"cell": 1, "doubts": ["Some of these results are doubtful; see the notes after them."], "solution_energy_eV": {"r²SCAN": 0.52, "PBEsol": 0.41, "RPBE": 0.78}, "barrier_eV": {"r²SCAN": 0.89, "PBEsol": 0.79, "RPBE": 0.77}, "top_over_the_element_eV": {"r²SCAN": 1.41, "PBEsol": 1.2, "RPBE": 1.55}, "end_over_start_eV": {"r²SCAN": 0.67, "PBEsol": 0.59, "RPBE": 0.5}, "log10_of_the_hop's_rate_per_s": {"100 °C": {"r²SCAN": 0.9, "PBEsol": 2.2, "RPBE": 2.5, "spread": 1.6}, "400 °C": {"r²SCAN": 6.5, "PBEsol": 7.2, "RPBE": 7.4, "spread": 0.9}}, "in_r²SCAN": {"start's_distance_from_the_void_Å": 1.8, "at_the_start": {"neighbours": {"N": {"count": 3, "shortest_Å": 1.97, "mean_Å": 2.04}, "Si": {"count": 1, "shortest_Å": 2.77, "mean_Å": 2.77}, "Ta": {"count": 1, "shortest_Å": 2.69, "mean_Å": 2.69}}, "charge_e": 1.09, "volume_Å³": 11.5, "moment_μB": 0.0}, "host_atoms_displaced_over_1_Å_at_the_start": {}, "rise_in_the_cell's_pressure_on_insertion_GPa": -0.29, "estimated_change_at_a_relaxed_volume_eV": {"solution_energy": 0.01, "barrier": -0.03}, "at_the_top": {"neighbours": {"N": {"count": 3, "shortest_Å": 1.98, "mean_Å": 2.01}, "Si": {"count": 1, "shortest_Å": 2.6, "mean_Å": 2.6}, "Ta": {"count": 2, "shortest_Å": 2.71, "mean_Å": 3.01}}, "charge_e": 1.1, "volume_Å³": 11.5, "moment_μB": 0.0, "cell's_moment_μB": 0.4, "atoms_near": "N -1.41 -0.41 1.33; N -0.16 -0.65 -1.89; N 1.79 0.88 0.39; N 0.30 -2.51 0.31; Si 0.62 -2.13 -1.36; Ta 0.77 1.98 1.67; N -0.76 2.70 0.44; Si -2.92 -0.01 0.60; Si 0.69 0.43 -3.02; Ta -1.19 -2.41 1.93; N 2.35 -2.06 -1.27; Ta 2.49 2.27 -0.85; N 2.08 1.32 -2.46"}, "moving_most_across_the_top": "Ta, 4.0 Å from the guest", "at_the_end": {"neighbours": {"N": {"count": 3, "shortest_Å": 1.9, "mean_Å": 1.96}, "Si": {"count": 1, "shortest_Å": 2.73, "mean_Å": 2.73}, "Ta": {"count": 2, "shortest_Å": 2.68, "mean_Å": 2.81}}, "charge_e": 1.07, "volume_Å³": 11.9, "moment_μB": 0.0}, "jump_Å": 3.03, "neighbours_left_behind": 5, "other_atoms_that_moved_over_1_Å": ["Ta 1.7"], "band": [[0.0, 0.0], [0.3, 0.13], [0.7, 0.43], [0.7], [0.8, 0.14], [0.8, 0.27], [1.4, 0.54], [2.1, 0.81], [2.5, 0.83], [2.8, 0.81], [3.0, 0.67]], "band's_warnings": ["neb_end_point"], "other_bands'_tops_eV": ["1.01"], "moved_with_spin": false, "rise_in_the_cell's_pressure_from_start_to_top_GPa": 0.78}, "notes_on_the_results": {"doubts": ["The motion across the top is chiefly that of other atoms, so the barrier of the hopping atom's own step may differ."]}}, {"cell": 1, "doubts": ["Some of these results are doubtful; see the notes after them."], "barrier_eV": {"PBEsol": 0.71, "RPBE": 0.71}, "end_over_start_eV": {"PBEsol": 0.39, "RPBE": 0.26}, "log10_of_the_hop's_rate_per_s": {"100 °C": {"r²SCAN": 2.9, "PBEsol": 3.2, "RPBE": 3.3, "spread": 0.4}, "400 °C": {"r²SCAN": 7.6, "PBEsol": 7.8, "RPBE": 7.8, "spread": 0.2}}, "host_settled_by_eV": {"r²SCAN": 0.76}, "in_r²SCAN": {"start's_distance_from_the_void_Å": 0.6, "at_the_start": {"neighbours": {"N": {"count": 4, "shortest_Å": 1.96, "mean_Å": 2.09}, "Si": {"count": 2, "shortest_Å": 2.64, "mean_Å": 2.68}, "Ta": {"count": 6, "shortest_Å": 2.94, "mean_Å": 3.07}}, "charge_e": 1.06, "volume_Å³": 9.9, "moment_μB": 0.0, "atoms_near": "N -1.72 0.87 0.33; N 0.76 -1.46 1.16; N 0.74 -0.38 -1.89; N 2.07 0.83 0.61; Si 0.40 1.38 -2.21; Si 2.05 -0.48 1.74; Ta -0.56 -0.99 2.71; N -2.39 -0.92 -1.45; Ta -0.81 -1.70 -2.29; Ta -1.25 2.03 1.92; Ta 2.72 0.34 -1.43; Ta 1.33 2.81 0.03; Si -3.17 0.06 -0.22; N 0.25 -3.00 -1.23; Ta -1.65 2.58 -1.12; N -1.65 -2.43 1.64; N 1.23 0.03 3.18; Ta 0.06 -3.44 0.85"}, "host_atoms_displaced_over_1_Å_at_the_start": {"N": 1}, "rise_in_the_cell's_pressure_on_insertion_GPa": 0.89, "estimated_change_at_a_relaxed_volume_eV": {"solution_energy": 0.02, "barrier": 0.0}, "at_the_top": {"neighbours": {"N": {"count": 4, "shortest_Å": 1.96, "mean_Å": 1.97}, "Si": {"count": 1, "shortest_Å": 2.73, "mean_Å": 2.73}, "Ta": {"count": 4, "shortest_Å": 2.69, "mean_Å": 2.77}}, "charge_e": 1.08, "volume_Å³": 9.4, "moment_μB": 0.0, "atoms_near": "N -0.07 -0.22 1.95; N -1.35 -1.28 -0.66; N -0.51 1.22 -1.46; N 1.86 -0.09 -0.66; Ta 1.49 2.01 -0.98; Ta -1.17 -2.01 1.41; Si 0.87 1.20 2.29; N 0.82 2.41 1.08; Ta 1.42 -2.37 -0.41; Ta -2.21 0.01 -1.86; Si -0.90 2.94 -1.61; N 2.47 0.45 2.48; Ta 1.77 -1.64 2.61; N 0.67 -0.81 -3.44"}, "moving_most_across_the_top": "Ta, 2.8 Å from the guest", "at_the_end": {"neighbours": {"N": {"count": 4, "shortest_Å": 1.92, "mean_Å": 2.01}, "Ta": {"count": 4, "shortest_Å": 2.68, "mean_Å": 2.79}}, "charge_e": 0.99, "volume_Å³": 9.9, "moment_μB": 0.0}, "jump_Å": 2.52, "neighbours_left_behind": 8, "other_atoms_that_moved_over_1_Å": [], "band": [[0.0, 0.0], [0.2, 0.07], [0.5, 0.26], [1.0, 0.64], [1.4, 0.62], [1.9, 0.61], [2.1, 0.79], [2.4, 0.61], [2.5, 0.53]], "other_bands'_tops_eV": ["1.82", "1.68 (unfinished)", "1.68 (unfinished)", "1.76 (unfinished)", "1.77 (unfinished)", "2.01 (unfinished)"], "moved_with_spin": false, "rise_in_the_cell's_pressure_from_start_to_top_GPa": 0.43}, "notes_on_the_results": {"doubts": ["The host settled by 0.8 eV around this guest, so its cell is no longer quite the one that other guests met."]}}, {"cell": 2, "doubts": ["Some of these results are doubtful; see the notes after them."], "solution_energy_eV": {"r²SCAN": 0.79, "PBEsol": 0.52, "RPBE": 0.97}, "barrier_eV": {"r²SCAN": 0.8, "PBEsol": 0.7, "RPBE": 0.65}, "top_over_the_element_eV": {"r²SCAN": 1.59, "PBEsol": 1.22, "RPBE": 1.62}, "end_over_start_eV": {"r²SCAN": 0.27, "PBEsol": 0.28, "RPBE": 0.26}, "log10_of_the_hop's_rate_per_s": {"100 °C": {"r²SCAN": 2.1, "PBEsol": 3.4, "RPBE": 4.1, "spread": 2.0}, "400 °C": {"r²SCAN": 7.2, "PBEsol": 7.9, "RPBE": 8.3, "spread": 1.1}}, "host_settled_by_eV": {"r²SCAN": 0.68}, "in_r²SCAN": {"start's_distance_from_the_void_Å": 0.4, "at_the_start": {"neighbours": {"N": {"count": 2, "shortest_Å": 2.0, "mean_Å": 2.12}, "Si": {"count": 1, "shortest_Å": 2.53, "mean_Å": 2.53}, "Ta": {"count": 5, "shortest_Å": 2.75, "mean_Å": 3.03}}, "charge_e": 0.51, "volume_Å³": 13.2, "moment_μB": 0.0}, "host_atoms_displaced_over_1_Å_at_the_start": {}, "rise_in_the_cell's_pressure_on_insertion_GPa": 0.36, "estimated_change_at_a_relaxed_volume_eV": {"solution_energy": 0.0, "barrier": -0.03}, "at_the_top": {"neighbours": {"N": {"count": 2, "shortest_Å": 1.9, "mean_Å": 2.11}, "Si": {"count": 2, "shortest_Å": 2.25, "mean_Å": 2.4}, "Ta": {"count": 5, "shortest_Å": 2.76, "mean_Å": 2.97}}, "charge_e": null, "moment_μB": 0.0}, "moving_most_across_the_top": "Ta, 2.8 Å from the guest", "at_the_end": {"neighbours": {"N": {"count": 1, "shortest_Å": 2.01, "mean_Å": 2.01}, "Si": {"count": 2, "shortest_Å": 2.37, "mean_Å": 2.5}, "Ta": {"count": 6, "shortest_Å": 2.6, "mean_Å": 3.01}}, "charge_e": null, "moment_μB": 0.0}, "jump_Å": 1.94, "neighbours_left_behind": 3, "other_atoms_that_moved_over_1_Å": ["Ta 1.0", "N 1.0"], "band": [[0.0, 0.0], [0.6, 0.18], [1.1, 0.49], [1.4, 0.72], [1.7, 0.51], [1.9, 0.66], [1.9, 0.58], [1.9, 0.45], [1.9, 0.03]], "other_bands'_tops_eV": ["2.38 (unfinished)", "3.02 (unfinished)", "3.02 (unfinished)"], "moved_with_spin": false, "rise_in_the_cell's_pressure_from_start_to_top_GPa": 0.81}, "notes_on_the_results": {"doubts": ["The host settled by 0.7 eV around this guest, so its cell is no longer quite the one that other guests met."]}}, {"cell": 2, "doubts": ["Some of these results are doubtful; see the notes after them."], "solution_energy_eV": {"r²SCAN": 1.48, "PBEsol": 1.36, "RPBE": 1.69}, "barrier_eV": {"r²SCAN": 1.58, "PBEsol": 1.26, "RPBE": 1.22}, "top_over_the_element_eV": {"r²SCAN": 3.06, "PBEsol": 2.63, "RPBE": 2.91}, "end_over_start_eV": {"r²SCAN": 1.46, "PBEsol": 1.26, "RPBE": 1.26}, "log10_of_the_hop's_rate_per_s": {"100 °C": {"r²SCAN": -8.5, "PBEsol": -4.2, "RPBE": -3.6, "spread": 4.9}, "400 °C": {"r²SCAN": 1.3, "PBEsol": 3.7, "RPBE": 4.0, "spread": 2.7}}, "host_settled_in_another_run_by_eV": {"r²SCAN": 1.14}, "in_r²SCAN": {"start's_distance_from_the_void_Å": 0.6, "at_the_start": {"neighbours": {"N": {"count": 3, "shortest_Å": 2.17, "mean_Å": 2.18}, "Ta": {"count": 5, "shortest_Å": 2.79, "mean_Å": 2.98}}, "charge_e": 0.86, "volume_Å³": 10.9, "moment_μB": 0.0}, "host_atoms_displaced_over_1_Å_at_the_start": {"N": 2}, "rise_in_the_cell's_pressure_on_insertion_GPa": 1.02, "estimated_change_at_a_relaxed_volume_eV": {"solution_energy": -0.01, "barrier": -0.06}, "at_the_top": {"neighbours": {"N": {"count": 2, "shortest_Å": 1.86, "mean_Å": 2.09}, "Si": {"count": 1, "shortest_Å": 2.3, "mean_Å": 2.3}, "Ta": {"count": 4, "shortest_Å": 2.64, "mean_Å": 2.77}}, "charge_e": 0.48, "volume_Å³": 12.4, "moment_μB": 0.0, "cell's_moment_μB": 0.0, "atoms_near": "N -0.64 -1.12 -1.34; Si 2.21 -0.39 0.52; N 0.73 1.66 -1.45; N -0.40 -1.86 1.62; N -0.02 1.99 1.64; Ta 0.55 0.32 2.56; Ta -0.67 2.58 -0.32; Ta 0.52 -2.71 -0.07; Ta -0.57 0.32 -2.94; Si -2.32 -1.43 -1.55; N 2.91 1.21 0.75; N 2.27 -0.83 2.32; N -2.69 2.01 0.15; N -1.80 1.80 -2.26; N -2.83 -2.00 0.08; N -1.31 0.28 3.24; N 1.51 -0.91 -3.05"}, "moving_most_across_the_top": "the guest", "at_the_end": {"neighbours": {"N": {"count": 2, "shortest_Å": 1.94, "mean_Å": 1.95}, "Si": {"count": 1, "shortest_Å": 2.23, "mean_Å": 2.23}, "Ta": {"count": 6, "shortest_Å": 2.64, "mean_Å": 2.91}}, "charge_e": 0.46, "volume_Å³": 11.8, "moment_μB": 0.0}, "jump_Å": 2.93, "neighbours_left_behind": 6, "other_atoms_that_moved_over_1_Å": ["Si 1.4"], "band": [[0.0, 0.0], [0.4, 0.14], [1.0, 0.66], [1.4, 0.98], [1.5, 1.52], [1.8, 1.49], [2.3, 1.65], [2.8, 1.6], [2.9, 1.54]], "other_bands'_tops_eV": ["2.58", "3.41 (unfinished)", "3.76 (unfinished)", "3.83 (unfinished)"], "moved_with_spin": false, "rise_in_the_cell's_pressure_from_start_to_top_GPa": 1.08}, "notes_on_the_results": {"doubts": ["The guest was still finding lower places when its search ended, so fewer ways out of the last were tried."]}}, {"cell": 3, "solution_energy_eV": {"r²SCAN": 0.87, "PBEsol": 0.54, "RPBE": 0.87}, "barrier_eV": {"r²SCAN": 1.67, "PBEsol": 1.68, "RPBE": 1.45}, "top_over_the_element_eV": {"r²SCAN": 2.54, "PBEsol": 2.22, "RPBE": 2.32}, "end_over_start_eV": {"r²SCAN": 1.58, "PBEsol": 1.62, "RPBE": 1.45}, "log10_of_the_hop's_rate_per_s": {"100 °C": {"r²SCAN": -9.7, "PBEsol": -9.9, "RPBE": -6.7, "spread": 3.2}, "400 °C": {"r²SCAN": 0.6, "PBEsol": 0.5, "RPBE": 2.3, "spread": 1.8}}, "in_r²SCAN": {"start's_distance_from_the_void_Å": 0.6, "at_the_start": {"neighbours": {"N": {"count": 2, "shortest_Å": 1.99, "mean_Å": 2.04}, "Si": {"count": 1, "shortest_Å": 2.44, "mean_Å": 2.44}, "Ta": {"count": 4, "shortest_Å": 2.73, "mean_Å": 3.02}}, "charge_e": 0.49, "volume_Å³": 13.4, "moment_μB": 0.0, "atoms_near": "N 0.66 1.62 0.96; N -0.43 0.86 -1.84; Si -1.46 -0.92 1.73; Ta 0.67 -0.70 -2.55; N -0.23 -0.47 2.94; N -0.91 -2.36 -1.65; Ta -1.50 2.38 -1.16; Si -0.25 -3.06 -0.09; Si -3.05 0.53 -0.20; N 2.41 -0.25 -1.94; N 1.27 -2.75 0.82; Ta 2.68 -1.60 -0.43; Ta 1.69 0.62 2.59; Ta -0.26 2.88 2.08"}, "host_atoms_displaced_over_1_Å_at_the_start": {"Ta": 1}, "rise_in_the_cell's_pressure_on_insertion_GPa": 0.86, "estimated_change_at_a_relaxed_volume_eV": {"solution_energy": -0.02, "barrier": -0.08}, "at_the_top": {"neighbours": {"Si": {"count": 3, "shortest_Å": 2.18, "mean_Å": 2.37}, "Ta": {"count": 5, "shortest_Å": 2.52, "mean_Å": 3.09}}, "charge_e": 0.04, "volume_Å³": 14.7, "moment_μB": 0.0, "atoms_near": "Si 0.34 0.48 2.10; Si -1.41 1.86 -0.52; N 1.00 -1.15 -1.91; N -1.90 -1.37 0.81; Ta -1.05 -0.14 -2.28; Si 1.63 -1.93 -0.32; Ta -0.15 -2.52 1.46; N 1.27 1.94 -2.05; Ta -1.60 2.16 1.91; Ta -3.33 0.32 0.08; Ta -1.82 -0.62 2.75; N 3.08 -1.48 0.62; N 1.72 0.84 3.00"}, "moving_most_across_the_top": "the guest", "at_the_end": {"neighbours": {"N": {"count": 1, "shortest_Å": 2.05, "mean_Å": 2.05}, "Si": {"count": 3, "shortest_Å": 2.19, "mean_Å": 2.42}, "Ta": {"count": 5, "shortest_Å": 2.51, "mean_Å": 2.88}}, "charge_e": 0.08, "volume_Å³": 13.7, "moment_μB": 0.0}, "jump_Å": 2.71, "neighbours_left_behind": 6, "other_atoms_that_moved_over_1_Å": [], "band": [[0.0, 0.0], [0.3, 0.01], [0.7, 0.26], [1.1, 0.72], [1.7, 1.43], [2.2, 1.65], [2.7, 1.57]], "other_bands'_tops_eV": ["1.74", "2.54 (unfinished)", "3.40 (unfinished)"], "moved_with_spin": false, "rise_in_the_cell's_pressure_from_start_to_top_GPa": 1.16}}, {"cell": 3, "solution_energy_eV": {"r²SCAN": 0.27, "PBEsol": 0.06, "RPBE": 0.48}, "barrier_eV": {"r²SCAN": 1.88, "PBEsol": 1.7, "RPBE": 1.76}, "top_over_the_element_eV": {"r²SCAN": 2.15, "PBEsol": 1.75, "RPBE": 2.24}, "end_over_start_eV": {"r²SCAN": 1.28, "PBEsol": 1.11, "RPBE": 1.17}, "log10_of_the_hop's_rate_per_s": {"100 °C": {"r²SCAN": -12.5, "PBEsol": -10.0, "RPBE": -10.9, "spread": 2.5}, "400 °C": {"r²SCAN": -0.9, "PBEsol": 0.5, "RPBE": -0.1, "spread": 1.4}}, "in_r²SCAN": {"start's_distance_from_the_void_Å": 2.0, "at_the_start": {"neighbours": {"N": {"count": 3, "shortest_Å": 1.95, "mean_Å": 2.05}, "Si": {"count": 2, "shortest_Å": 2.5, "mean_Å": 2.52}, "Ta": {"count": 3, "shortest_Å": 2.7, "mean_Å": 2.86}}, "charge_e": 0.77, "volume_Å³": 11.3, "moment_μB": 0.0}, "host_atoms_displaced_over_1_Å_at_the_start": {}, "rise_in_the_cell's_pressure_on_insertion_GPa": 0.85, "estimated_change_at_a_relaxed_volume_eV": {"solution_energy": -0.02, "barrier": -0.01}, "at_the_top": {"neighbours": {"N": {"count": 4, "shortest_Å": 1.83, "mean_Å": 2.0}, "Si": {"count": 2, "shortest_Å": 2.5, "mean_Å": 2.5}, "Ta": {"count": 2, "shortest_Å": 2.68, "mean_Å": 2.78}}, "charge_e": 1.05, "volume_Å³": 9.6, "moment_μB": 0.0}, "moving_most_across_the_top": "Si, 3.1 Å from the guest", "at_the_end": {"neighbours": {"N": {"count": 2, "shortest_Å": 1.87, "mean_Å": 1.91}, "Si": {"count": 2, "shortest_Å": 2.36, "mean_Å": 2.37}, "Ta": {"count": 4, "shortest_Å": 2.64, "mean_Å": 2.86}}, "charge_e": 0.59, "volume_Å³": 10.8, "moment_μB": 0.0}, "jump_Å": 2.71, "neighbours_left_behind": 6, "other_atoms_that_moved_over_1_Å": ["Si 1.2"], "band": [[0.0, 0.0], [0.2, 0.08], [0.8, 0.79], [1.4, 1.16], [1.5, 1.87], [1.8, 1.74], [2.3, 1.41], [2.7, 1.26]], "other_bands'_tops_eV": ["2.25", "2.34", "2.40", "2.94", "5.02 (unfinished)"], "moved_with_spin": false, "rise_in_the_cell's_pressure_from_start_to_top_GPa": 0.15}}], "run_times": ["a search for paths on the learned potential PET-MAD-S 1.6 (113 atoms): 4,132 s on 16 vCPUs (AMD EPYC).", "r²SCAN relaxations and elastic bands in our DFT code, for a guest in a void, 13 runs (113 atoms): 859 to 8,552 s each on 16 vCPUs (AMD EPYC, AMD EPYC 9755, Intel Xeon, Intel Xeon 6975P-C).", "searches for saddles and their ends with a learned potential, and not DFT, 9 runs (113 atoms): 28 to 113 s each on one shared H100.", "searches for lower electronic states, and single points in r²SCAN, PBEsol and RPBE, in our DFT code, 4 runs (112 to 113 atoms): 2,665 to 6,976 s each on 16 vCPUs (AMD EPYC 9755, Intel Xeon).", "a search for paths on the learned potential PET-MAD-S 1.6, 2 runs (113 atoms): 1,650 to 2,051 s each on 4 vCPUs (AMD EPYC).", "searches for lower electronic states, and single points in r²SCAN, PBEsol and RPBE, in our DFT code, 6 runs (112 to 113 atoms): 43 to 172 s each on one H100.", "r²SCAN relaxations and elastic bands in our DFT code, for a guest in a void, 6 runs (113 atoms): 39 to 124 s each on one H100.", "r²SCAN relaxation of an element's crystal in our DFT code (2 atoms): 9 s on 8 vCPUs (AMD EPYC).", "PBEsol relaxation of an element's crystal in our DFT code (2 atoms): 6 s on 8 vCPUs (AMD EPYC).", "RPBE relaxation of an element's crystal in our DFT code (2 atoms): 7 s on 8 vCPUs (AMD EPYC).", "searches for lower electronic states, and single points in r²SCAN, PBEsol and RPBE, in our DFT code, 2 runs (112 atoms): 42 to 57 s each on one H200."]}